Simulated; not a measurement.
{"formula": "C16H18Cs2N4O12V2", "space_group": "P-1", "property": "effective masses", "method": {"name": "r²SCAN+rVV10 without spin–orbit coupling or phonons, as the bare bands' conductivity masses, averaged over each edge's carriers at 300 K", "program": "The DFT code and BoltzTraP2 26.3.1", "known_error": "We have no test on bands as narrow as its holes', whose masses depend strongly on the functional, and whose real carriers often hop as small polarons, while in our tests the electrons' masses of 12 semiconductors were 8% off HSE06's."}, "notes": ["A carrier's mass is the harmonic mean over directions.", "The distance to the next band is the least at one k-point, among the states within 0.1 eV of the edge.", "Values are capped at 50 mₑ. A heavier mass is only rough, and the interpolation's noise can make it far too light.", "Coordinates of k are in the reciprocal axes of the conventional cell.", "The remaining notes are on the crystal's structure and ground state.", "The gap in r²SCAN+rVV10 is typically 20 to 30% too narrow, by our tests."], "values": {"electron_mass_mₑ": 0.89, "electron_masses_by_direction_mₑ": {"at 10° from [110]": 0.35, "at 3° from [1−10]": 2.1, "normal to the ab plane": "over 50"}, "electron_mass_within_layers_mₑ": 0.82, "electron_density_of_states_mass_mₑ": 2.2, "effective_density_of_conduction_states_at_300_K_per_cm3": 8e+19, "conduction_bottom_at": "zone-boundary point k = (0, 0.5, 0.5)", "distance_to_the_next_conduction_band_eV": 0.8, "hole_mass_mₑ": 3.1, "hole_masses_by_direction_mₑ": {"at 17° from [110]": 1.2, "at 3° from [1−10]": 7.9, "normal to the ab plane": "over 50"}, "hole_mass_within_layers_mₑ": 2.7, "hole_density_of_states_mass_mₑ": 6.9, "effective_density_of_valence_states_at_300_K_per_cm3": 4.6e+20, "valence_top_at": "near k = (0.35, 0.24, 0.34)", "distance_to_the_next_valence_band_eV": 0.12}, "structure": {"cell": {"a": 7.274, "b": 9.135, "c": 10.019, "alpha": 65.08, "beta": 82.89, "gamma": 76.58}, "sites": [["Cs", "2i", 0.1939, 0.2226, 0.4532], ["V", "2i", 0.2865, 0.7496, 0.7323], ["C", "2i", 0.071, 0.5525, 0.965], ["C", "2i", 0.1818, 0.098, 0.0117], ["C", "2i", 0.1894, 0.9941, 0.1616], ["C", "2i", 0.3146, 0.1957, 0.9489], ["C", "2i", 0.3272, 0.9892, 0.2481], ["C", "2i", 0.4125, 0.7016, 0.0353], ["C", "2i", 0.4529, 0.1964, 0.0348], ["C", "2i", 0.4582, 0.0926, 0.1874], ["O", "2i", 0.0455, 0.6284, 0.3076], ["O", "2i", 0.089, 0.6164, 0.8233], ["O", "2i", 0.155, 0.8706, 0.5922], ["O", "2i", 0.2661, 0.4882, 0.5531], ["O", "2i", 0.4148, 0.9112, 0.7267], ["O", "2i", 0.451, 0.6219, 0.6867], ["N", "2i", 0.1708, 0.5768, 0.0509], ["N", "2i", 0.2922, 0.6777, 0.9643], ["H", "2i", 0.0698, 0.4171, 0.6552], ["H", "2i", 0.0866, 0.6047, 0.2201], ["H", "2i", 0.0736, 0.1029, 0.9442], ["H", "2i", 0.0888, 0.9136, 0.2121], ["H", "2i", 0.2189, 0.5588, 0.4545], ["H", "2i", 0.313, 0.2755, 0.8323], ["H", "2i", 0.3425, 0.5452, 0.581], ["H", "2i", 0.3322, 0.9082, 0.3645], ["H", "2i", 0.4128, 0.6362, 0.1548]], "relaxed_in": "r²SCAN+rVV10", "starting_structure": "a measured one from the Crystallography Open Database"}, "ground_state": {"method": "r²SCAN+rVV10", "program": "dft", "energy_above_hull_meV_per_atom": 184, "magnetic_order": "none"}, "notes_on_the_results": {"notes": ["Electrons, whose edge lies at the zone-boundary point k = (0, 0.5, 0.5): 0.35 mₑ at 10° from [110], 2.11 at 3° from [1−10] and 170 normal to the ab plane, with a harmonic mean of 0.89. Within the layers the mass runs from 0.43 mₑ at 14° from a to 7.40 at 18° from [1−11], with a harmonic mean of 0.82. Their density-of-states mass, with all bands and valleys, is 2.17 mₑ. At the edge's own wavevector, the next band lies 0.97 eV higher. Among the states within 0.1 eV of the edge, that vertical distance falls to about 0.80 eV.", "Holes, whose edge lies at a point near k = (0.35, 0.24, 0.34): 1.21 mₑ at 17° from [110], 7.93 at 3° from [1−10] and 130 normal to the ab plane, with a harmonic mean of 3.13. Within the layers the mass runs from 1.41 mₑ at 12° from a to 27.7 at 17° from [01−1], with a harmonic mean of 2.68. Their density-of-states mass, with all bands and valleys, is 6.93 mₑ. At the edge's own wavevector, the next band lies 0.29 eV lower. Among the states within 0.1 eV of the edge, that vertical distance falls to about 0.12 eV."]}, "run_times": {"this_property": ["r²SCAN+rVV10 single point with band energies, 7 runs (54 atoms, 24 k-points): from 14 s (bands at 1 k-point) to 63 s (bands at 261 k-points) on 16 vCPUs (AMD EPYC), summing to 4.9 min.", "BoltzTraP2, band interpolation and Boltzmann transport (54 atoms, 3 bands, 662 irreducible k-points): 34 s on 4 vCPUs (AMD EPYC).", "Together these used 81 vCPU-minutes."]}}